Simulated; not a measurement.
{"formula": "TlHgGaF6", "space_group": "P312", "property": "point defect", "of": {"defect": "Ga on Hg's site"}, "method": {"name": "DD-RSH-CAM supercell at one k-point, with the atoms held where r²SCAN left them after a search in PBEsol, and corrected for its size", "program": "VASP 6.6.1, with our DFT code for the band gap and the permittivities, and pydefect 0.10.1 for the correction"}, "notes": ["Charges from +1 to −1 were calculated, in a supercell of 54 atoms whose images lie 9.9 Å apart. There, at one mean-value k-point, away from Γ, VASP relaxed ten defect structures with PBEsol, and then, with r²SCAN, the best at each charge that the defect held. A relaxation stops, often at its first step in the second functional, once it is predicted to gain under 4 meV more in the first or 8 meV in the second, and that gain is counted. One that runs out of steps may have up to 50 meV left. The size correction (after Kumagai and Oba) uses a static permittivity of 8.3 to 15.1 by axis.", "VASP then ran DD-RSH-CAM on four of the defect's structures and on the perfect cell, with the atoms held. Those are the states that were stable in r²SCAN or might become so, and the hybrid hasn't tested any other charge. The valence-band top is the perfect cell's highest level, moved by r²SCAN's step from its k-point to the true top, and the gap of 6.1 eV is DD-RSH-CAM's by our DFT code. These values leave out spin–orbit coupling, which narrows the ground state's gap by 0.03 eV. DD-RSH-CAM's share of exact exchange falls from 100% at short range to 39% at long range, which is the inverse of the crystal's electronic permittivity, and is half way between at 0.4 Å.", "Only the nearest neighbours are listed, so longer bonds may be left out.", "In our tests on seven alkali halides, DD-RSH-CAM's gap was within 0.45 eV of the measured one in five, and 0.8 and 1.3 eV too wide in the two fluorides. So this gap may be too wide, and levels may lie nearer one edge or both than is given.", "The remaining notes are on the crystal's structure and ground state.", "Without spin–orbit coupling, the gap in r²SCAN of a halide of Tl or Pb is typically about 10% too narrow."], "values": {"host_band_gap_eV": 6.07, "stable_charges": [1, 0], "further_charges_may_be_stable": true, "transition_levels": [{"charges": "+1/0", "above_valence_band_eV": 3.79, "below_conduction_band_eV": 2.28}]}, "structure": {"cell": {"a": 5.726, "c": 5.65}, "sites": [["Tl", "1a", 0, 0, 0], ["Hg", "1d", "1/3", "2/3", 0.5], ["Ga", "1f", "2/3", "1/3", 0.5], ["F", "6l", 0.4016, 0.0525, 0.6914]], "relaxed_in": "r²SCAN", "starting_structure": "a calculated one from the Alexandria database"}, "ground_state": {"method": "r²SCAN", "program": "our DFT code", "energy_above_hull_meV_per_atom": 36, "magnetic_order": "none"}, "notes_on_the_results": {"notes": ["As the Fermi level rises through the gap, the defect's charge goes from +1 to 0. (+1/0) lies 3.79 eV above the valence-band top and 2.28 eV below the conduction-band bottom. No negative state was found to be stable in the gap (but no starting structure put a second electron into the first one's distortion).", "Counting from the valence-band top, the study from r²SCAN's energies, in HSE06's gap of 3.9 eV, has (+1/0) at 1.84 eV. That puts (+1/0) 2.05 eV below HSE06's conduction-band bottom. That study's energy at a charge of 0 isn't plain r²SCAN's, whose self-interaction tends to spread a carrier. The trapped electron's energy is taken from its orbital, as calculated in the same structure without that carrier.", "At a charge of +1, it has 6 F at 1.93 Å, where Hg had 6 F at 2.31 Å. At a charge of 0, with one unpaired electron and 74% of the atoms' spin on one Hg, it has 6 F at 1.91 Å, where Hg had 6 F at 2.31 Å.", "With self-interaction taken out, the study in r²SCAN traps an electron 2.05 eV from the conduction-band bottom, at a charge of 0. Methods can differ by half an eV or more on such a carrier, even on one structure."], "on_the_method": {"known_error": "This sort of defect wasn't checked systematically, but donors' levels deeper than 0.1 eV were 0.4 eV from measured ones on average, and anion vacancies' 0.2 eV."}}, "run_times": {"this_property": ["Our DFT code, r²SCAN DFPT permittivity and Born charges with their ground state (9 atoms, 4×4×4 k-mesh, further k-points of its own for the field's response): 39 s on 4 vCPUs (Intel Xeon).", "Our DFT code, RPA@r²SCAN dielectric matrix at one q-point with its ground state (9 atoms, 3 k-points, 669 empty bands, 150 eV screening cutoff): 12 s on 16 vCPUs (Intel Xeon).", "Our DFT code, DD-RSH-CAM single point (9 atoms, 4×4×4 k-mesh): 27 s on 16 vCPUs (Intel Xeon).", "Our DFT code, DD-RSH-CAM's screened stand-in single point with band energies (9 atoms, 4×4×4 k-mesh, bands at 1 k-point): 20 s on 16 vCPUs (AMD EPYC).", "Our DFT code, r²SCAN single point (9 atoms, 7×7×7 k-mesh): 8 s on 4 vCPUs (AMD EPYC).", "Our DFT code, HSE06 single point with band energies (9 atoms, 4×4×4 k-mesh, bands at 1 k-point): 15 s on 16 vCPUs (AMD EPYC).", "Our DFT code, r²SCAN single point with band energies (9 atoms, 5×5×5 k-mesh, bands at 4 k-points): 5 s on 4 vCPUs (AMD EPYC).", "Our DFT code, r²SCAN DFPT Γ-point phonons, permittivity and Born charges with their ground state (9 atoms, 4×4×4 k-mesh, further k-points of its own for the field's response): 11 s on 16 vCPUs (AMD EPYC).", "pydefect, finite-size charge corrections, 16 runs: 2 to 5 s each on 4 vCPUs (AMD EPYC), summing to 44 s.", "Its runs, timed or not, include those on the perfect crystal, and the semilocal search for the defect's structures."]}}